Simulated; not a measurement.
{"series": "Cr through openings in monolayer 1T-HfS₂", "what_changes": "the opening", "about": "These values are gathered from the members' own records, and the series may have further members that aren't given here. A pair of members is compared in the methods that have both. The methods disagree on it if two put it in opposite orders, each by more than any stated margin, and it's otherwise too close to tell if one is within that margin. Signs are counted likewise. A percentage is null where the mean size is within the margin. Agreement between methods doesn't show that they're right.", "quantities": [{"quantity": "the barrier for one neutral atom to pass through, from where it lands on the upper face (0 where it falls into the opening; a low one can hide a deep trap, as it leaves out the energy to get away), in eV", "methods_and_checks": ["Plane-wave PAW DFT in our DFT code, on a neutral, free-standing sheet. r²SCAN+rVV10 (in TaS₂ and NbS₂, rev-vdW-DF2) relaxed the minima and paths, which the learned potential PET-MAD-S 1.6 proposed, and the other functionals are single points at its structures. The barriers are unchecked, as we found no measured one for a metal's passage through a known opening. Against related measurements, mostly on supported sheets or bulk crystals, r²SCAN+rVV10 missed two of our marks. Taking a top under the free atom's energy plus 0.3 eV as passable, it gave 4 of 5 reported outcomes (3 of them inferred with DFT's help), but not the only one that was blocked, Au at bilayer silica. For K on graphene it gave a binding 46% (0.46 eV) stronger, and a height just over 7% lower, than those on graphite, against marks of 25% and 7%. It met our marks on 6 bond lengths in graphene's holes (1.2% off on average; 4 are EXAFS fits of N-doped carbon powders) and on adatoms' sites and magnetism (5 of 6 right, but not Co's site). The search can miss a lower path or minimum. A second one, with other random starts and twice the effort, moved 5 of 58 random cases' barriers by over 0.1 eV: one down by 0.4 eV (53%), and four up by 8 to 14%. Another learned potential led DFT to a barrier over 0.1 eV lower in 2 of 27 (by 4 to 5%), and to such a deeper minimum in 1 of 28 (by 7% of its binding). Cells about twice as large moved 10 barriers by 0.05 eV on average (1.5% of their mean, but 45% of the smallest), and their binding energies by up to 7%, though the cases that depend most on the k-mesh weren't among them. In 4 cases VASP, on the same structures, differed by up to 0.02 eV in the barrier (at most 8%) and up to 0.13 eV in the binding energy (29% of that one)."], "members": [{"member": "no defect", "note": "In r²SCAN+rVV10 the cell's moment is 4 μB at the upper landing and 2 at the top, so the barrier assumes that the spin changes freely on the way. The finer k-mesh moved r²SCAN+rVV10's barrier from 3.08 to 3.39 eV, so it probably depends on the cell's size too. On that mesh the guest leaves a band partly filled, which at this coverage costs an energy that a lone atom wouldn't pay.", "r²SCAN+rVV10": 3.39, "HSE06+rVV10": 3.66, "rev-vdW-DF2": 2.77, "RPBE": 2.85}, {"member": "one S vacancy in the upper face", "note": "In r²SCAN+rVV10 the cell's moment is 4 μB at the upper landing and 6 at the top, so the barrier assumes that the spin changes freely on the way.", "r²SCAN+rVV10": 2.07, "HSE06+rVV10": 2.28, "rev-vdW-DF2": 1.86, "RPBE": 2.19}, {"member": "two S vacancies, one in each face and as close as they can be", "r²SCAN+rVV10": 1.69, "HSE06+rVV10": 1.73, "rev-vdW-DF2": 1.51, "RPBE": 1.76}], "agreement": {"margin": 0.1, "all methods": {"on_each_member's_sign": {"agree": 3, "disagree": 0}, "on_each_pair's_order": {"agree": 3, "disagree": 0}}, "HSE06+rVV10 against r²SCAN+rVV10": {"on_each_member's_sign": {"agree": 3, "disagree": 0}, "on_each_pair's_order": {"agree": 3, "disagree": 0}, "mean_difference": 0.173, "mean_absolute_difference_as_percent_of_the_mean_size": 7.3, "mean_absolute_difference_in_changes_between_members_as_percent_of_their_mean_size": 13.5}, "rev-vdW-DF2 against r²SCAN+rVV10": {"on_each_member's_sign": {"agree": 3, "disagree": 0}, "on_each_pair's_order": {"agree": 3, "disagree": 0}, "mean_difference": -0.337, "mean_absolute_difference_as_percent_of_the_mean_size": 14.1, "mean_absolute_difference_in_changes_between_members_as_percent_of_their_mean_size": 25.9}, "RPBE against r²SCAN+rVV10": {"on_each_member's_sign": {"agree": 3, "disagree": 0}, "on_each_pair's_order": {"agree": 3, "disagree": 0}, "mean_difference": -0.117, "mean_absolute_difference_as_percent_of_the_mean_size": 10.2, "mean_absolute_difference_in_changes_between_members_as_percent_of_their_mean_size": 38.8}}}, {"quantity": "the atom's binding energy in the deepest minimum that was found at the opening with the sheet's atoms in their places, from the free atom (positive where it binds), in eV", "methods_and_checks": ["Plane-wave PAW DFT in our DFT code, on a neutral, free-standing sheet. r²SCAN+rVV10 (in TaS₂ and NbS₂, rev-vdW-DF2) relaxed the minima and paths, which the learned potential PET-MAD-S 1.6 proposed, and the other functionals are single points at its structures. The barriers are unchecked, as we found no measured one for a metal's passage through a known opening. Against related measurements, mostly on supported sheets or bulk crystals, r²SCAN+rVV10 missed two of our marks. Taking a top under the free atom's energy plus 0.3 eV as passable, it gave 4 of 5 reported outcomes (3 of them inferred with DFT's help), but not the only one that was blocked, Au at bilayer silica. For K on graphene it gave a binding 46% (0.46 eV) stronger, and a height just over 7% lower, than those on graphite, against marks of 25% and 7%. It met our marks on 6 bond lengths in graphene's holes (1.2% off on average; 4 are EXAFS fits of N-doped carbon powders) and on adatoms' sites and magnetism (5 of 6 right, but not Co's site). The search can miss a lower path or minimum. A second one, with other random starts and twice the effort, moved 5 of 58 random cases' barriers by over 0.1 eV: one down by 0.4 eV (53%), and four up by 8 to 14%. Another learned potential led DFT to a barrier over 0.1 eV lower in 2 of 27 (by 4 to 5%), and to such a deeper minimum in 1 of 28 (by 7% of its binding). Cells about twice as large moved 10 barriers by 0.05 eV on average (1.5% of their mean, but 45% of the smallest), and their binding energies by up to 7%, though the cases that depend most on the k-mesh weren't among them. In 4 cases VASP, on the same structures, differed by up to 0.02 eV in the barrier (at most 8%) and up to 0.13 eV in the binding energy (29% of that one)."], "members": [{"member": "no defect", "note": "The finer k-mesh moved r²SCAN+rVV10's barrier from 3.08 to 3.39 eV, so it probably depends on the cell's size too. On that mesh the guest leaves a band partly filled, which at this coverage costs an energy that a lone atom wouldn't pay.", "r²SCAN+rVV10": 2.39, "HSE06+rVV10": 2.18, "rev-vdW-DF2": 2.65, "RPBE": 2.07}, {"member": "one S vacancy in the upper face", "r²SCAN+rVV10": 2.55, "HSE06+rVV10": 2.55, "rev-vdW-DF2": 2.45, "RPBE": 1.98}, {"member": "two S vacancies, one in each face and as close as they can be", "r²SCAN+rVV10": 2.76, "HSE06+rVV10": 2.61, "rev-vdW-DF2": 2.8, "RPBE": 2.24}], "agreement": {"margin": 0.1, "all methods": {"on_each_member's_sign": {"agree": 3, "disagree": 0}, "on_each_pair's_order": {"agree": 1, "disagree": 1, "too_close_to_tell": 1}}, "HSE06+rVV10 against r²SCAN+rVV10": {"on_each_member's_sign": {"agree": 3, "disagree": 0}, "on_each_pair's_order": {"disagree": 0, "too_close_to_tell": 1}, "mean_difference": -0.12, "mean_absolute_difference_as_percent_of_the_mean_size": 4.7, "mean_absolute_difference_in_changes_between_members_as_percent_of_their_mean_size": 56.8}, "rev-vdW-DF2 against r²SCAN+rVV10": {"on_each_member's_sign": {"agree": 3, "disagree": 0}, "on_each_pair's_order": {"disagree": 1}, "mean_difference": 0.0667, "mean_absolute_difference_as_percent_of_the_mean_size": 5.2, "mean_absolute_difference_in_changes_between_members_as_percent_of_their_mean_size": 97.3}, "RPBE against r²SCAN+rVV10": {"on_each_member's_sign": {"agree": 3, "disagree": 0}, "on_each_pair's_order": {"disagree": 0, "too_close_to_tell": 1}, "mean_difference": -0.47, "mean_absolute_difference_as_percent_of_the_mean_size": 18.3, "mean_absolute_difference_in_changes_between_members_as_percent_of_their_mean_size": 67.6}}}]}